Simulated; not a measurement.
{"formula": "BaLaAg10", "space_group": "Pmmm", "property": "orbital make-up of the electronic states", "method": {"name": "r²SCAN, with Löwdin's projections of the states", "program": "our DFT code", "known_error": "In our tests on 61 crystals, our DFT code and VASP agreed within 0.05 eV on a centre and 1 point on a share nine times in ten, but another choice of orbitals often changes a share by 10 to 60% of itself, and typically moves a centre by 0.1 eV, or by 0.3 for an early metal's d and 0.7 for a metal's p."}, "notes": ["Our DFT code projects the states on free atoms' orbitals, made orthogonal by Löwdin's method, and our own script averages over energy, so counts and shares are approximate.", "A shell's centre is the mean energy of the middle 80% of its filled states, over all its element's atoms, and its marks are the means around their 10% and 90% points. Its count includes its share of the bonds, so a formally empty shell has one too.", "Energies are from the Fermi level, and states are counted down to −12 eV, or −17 for Ba 5p and La 5d. A shell may have gaps between its marks, so its centre is a mean and needn't be a level. Weight in a distant band can pull a mark far out, and the centre too.", "Densities of states are of both spins, and are converged to about 5%, except beside narrow peaks and in dips. Those at the Fermi level are averaged over about 0.1 eV, so beside a steep edge they take in its tail.", "The empty d shell of Ba is projected on for the shares, and not for the counts.", "The d shells of Ba and La are wide enough to take in part of the neighbours' states, so their weight in the filled states and at the Fermi level can be too high.", "The f shell of La is empty in the free atom, so its count is mixed in from other states, and its weight in the filled states and at the Fermi level depends much on the projection.", "These states are calculated without spin–orbit coupling, which would split Ba 5p."], "caution": "Some of these results are doubtful; see the notes after them.", "structure": {"cell": {"a": 4.611, "b": 5.755, "c": 9.932}, "sites": [["Ba", "1a", 0, 0, 0], ["La", "1g", 0, 0.5, 0.5], ["Ag", "1d", 0.5, 0, 0.5], ["Ag", "1f", 0.5, 0.5, 0], ["Ag", "2q", 0, 0, 0.3392], ["Ag", "2r", 0, 0.5, 0.1735], ["Ag", "4v", 0.5, 0.2562, 0.259]], "relaxed_in": "r²SCAN", "starting_structure": "a calculated one from the Alexandria database"}, "values": {"filled_shells": {"Ba 5p": {"electrons_per_atom": 6.0, "centre_eV": -14.11, "lower_mark_eV": -14.2, "upper_mark_eV": -14.0}, "La 5d": {"electrons_per_atom": 2.2, "centre_eV": -2.21, "lower_mark_eV": -5.7, "upper_mark_eV": -0.2}, "La 4f": {"electrons_per_atom": 0.1, "centre_eV": -2.47, "lower_mark_eV": -5.7, "upper_mark_eV": -0.2}, "Ag 4d": {"electrons_per_atom": 9.9, "centre_eV": -4.91, "lower_mark_eV": -6.1, "upper_mark_eV": -3.8}}, "states_at_the_fermi_level_per_eV_per_atom": 0.47, "mean_states_per_eV_per_atom_in_ranges_from_the_fermi_level": {"−1.5 to 0 eV": 0.32, "−0.3 to 0 eV": 0.48, "0 to 0.3 eV": 0.55, "0 to 1.5 eV": 1.06}, "shares_at_the_fermi_level_percent": {"La 5d": 26, "Ba 5d": 13, "Ag 4d": 11, "La 4f": 2, "the rest": 49}, "states_at_the_fermi_level_per_eV_per_atom_of_its_element": {"Ba 5d": 0.74, "La 5d": 1.46, "La 4f": 0.098, "Ag 4d": 0.06}}, "ground_state": {"method": "r²SCAN", "program": "our DFT code", "energy_above_hull_meV_per_atom": 21, "magnetic_order": "none"}, "notes_on_the_results": {"notes": ["Within 1.5 eV of the Fermi level the density of states, per eV and atom and averaged over about 0.1 eV, is highest (3.43) at +1.40 eV. Within 1.5 eV of the Fermi level it is lowest (0.22) at the lower end of that range.", "The rest of the states lies in shells that aren't named, such as most elements' outer s, or in no orbital, as between the atoms. At the Fermi level it is so large that the named shells are a poor description. Most metals' empty p shells aren't projected on, so their neighbours' counts and shares take in part of that weight."]}, "run_times": {"this_property": ["Our DFT code, r²SCAN single point with density of states, 2 runs (12 atoms, 192 k-points, 1,176-point k-mesh for the density of states): 45 to 87 s each on 16 vCPUs.", "Of these, the runs added for the analysis of the shells (methods run: r²SCAN) used 23 vCPU-minutes.", "Of these, the runs added for the analysis of the Fermi level (methods run: r²SCAN) used 12 vCPU-minutes.", "A calculation may also rest on runs that weren't added for it."]}}